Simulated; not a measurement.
{"formula": "K2NaPaBr8", "space_group": "P2/m", "property": "refractive index and optical absorption", "method": {"name": "r²SCAN+rVV10 by independent particles, moved to HSE06's gap, without excitons, local fields, phonons or spin–orbit coupling", "program": "dft", "known_error": "In our tests on 54 crystals with direct gaps over 1.2 eV, it missed the refractive index measured below the gap by 3% on average, while Abbe numbers were about a quarter too high, and absorption near the edge was often only half the measured."}, "notes": ["The onsets share the error of HSE06's gap. In our three tests on gaps that end in an empty f level, HSE06 without spin–orbit coupling lay 0 to 1.1 eV above the measured optical gap.", "Coordinates of k are in the reciprocal axes of the conventional cell.", "The remaining notes are on the crystal's structure and ground state.", "Few compounds of Pa have been made, so a missing competing phase is likelier than usual.", "Where empty 5f levels set the gap, that in r²SCAN+rVV10 can be far narrower than a hybrid functional's, and we haven't tested it against measurement.", "With spin–orbit coupling a gap in r²SCAN+rVV10 is usually too narrow, so it needn't be nearer the real one than the gap without."], "caution": "Some of these results are doubtful; see the notes after them.", "structure": {"cell": {"a": 6.435, "b": 9.164, "c": 7.613, "beta": 91.19}, "sites": [["K", "2i", 0, 0.2317, 0], ["Na", "1g", 0.5, 0, 0.5], ["Pa", "1h", 0.5, 0.5, 0.5], ["Br", "2m", 0.2445, 0, 0.2136], ["Br", "2n", 0.2754, 0.5, 0.1915], ["Br", "4o", 0.2537, 0.2888, 0.6296]], "relaxed_in": "r²SCAN+rVV10", "starting_structure": "a calculated one from the Alexandria database"}, "values": {"refractive_index_at_long_wavelengths": 1.76, "electronic_permittivity": 3.1, "refractive_index_at_589_nm": 1.84, "refractive_index_at_589_nm_by_polarisation": {"perpendicular to the ab plane": 1.81, "along a": 1.83, "along b": 1.88}, "birefringence_at_long_wavelengths": 0.032, "birefringence_at_589_nm": 0.066, "abbe_number": null, "onset_of_direct_absorption_at_1_per_μm_eV": 2.51, "onset_above_band_gap_eV": 0.27, "onset_of_direct_absorption_at_10_per_μm_eV": 3.87, "direct_absorption_at_589_nm_per_μm": 0, "efficiency_of_an_ideal_solar_cell_0.5_μm_thick_by_direct_absorption_percent": 9.1}, "ground_state": {"method": "r²SCAN+rVV10", "program": "dft", "energy_above_hull_meV_per_atom": 81, "magnetic_order": "none"}, "notes_on_the_results": {"notes": ["Every transition is moved up by 1.18 eV, which makes the least direct gap 2.24 eV, as in HSE06. That is also its band gap.", "The transition across r²SCAN+rVV10's least direct gap, at the zone-boundary point k = (0.5, 0.5, −0.5), is forbidden or nearly so: its Kane energy 2|p|²/m is under 0.01 eV. No transition at that point up to 3.0 eV higher has a mean Kane energy of 1 eV.", "Some polarisation reaches 1 per μm at 2.50 eV, and at 2.82 eV all of them do, a spread of 0.32 eV. The first polarisation lies along b and the last at 32° from a, 90° apart. In between, the strongest absorption falls back to 0.57 per μm, at 2.69 eV.", "Up to 9 eV, the mean ε₂, smoothed by 0.1 eV, has 6 peaks, of which the lowest in energy and the most prominent are 0.55 at 2.9 eV, 1.9 at 4.0 eV, 4.8 at 6.6 eV and 3.3 at 7.2 eV.", "The mean index rises by 0.1505 from 656 to 486 nm, for an Abbe number of 5.6, which doesn't count, since the crystal absorbs at or near those wavelengths.", "Sunlight (AM1.5G) offers 9.9 mA/cm² above the band gap of 2.24 eV, of which a film 500 nm thick on a mirror, with no reflection at its front, absorbs 5.2. With only the radiative loss of a perfect absorber with that gap, a film's efficiency would be 9.1%. That is as uncertain as the absorption near the edge.", "The shift exceeds the gap that it corrects, so the strength of the absorption near the edge is uncertain. If p, d or f levels of Pa form a band edge, spin–orbit coupling mixes them, which can brighten a weak or forbidden transition, though not one that parity forbids, and can shrink the spread between polarisations. r²SCAN+rVV10 misplaces the f levels of Pa, so the transitions from or to them are unreliable.", "Spin–orbit coupling, which is left out, narrows the least direct gap by 0.22 eV, and may move the onsets by as much. The absorption at 589 nm could then be much stronger."]}, "run_times": {"this_property": ["HSE06 single point with band energies (12 atoms, 45 k-points, bands at 7 k-points): 1.7 min on 32 vCPUs (AMD EPYC).", "r²SCAN+rVV10 single point with independent-particle optics (12 atoms, 40 k-points, 136 bands, k·p interpolation between the k-points): 39 s on 4 vCPUs (AMD EPYC).", "r²SCAN+rVV10 single point with independent-particle optics (12 atoms, 40 k-points, 1 k-point for the optics, 33 empty bands): 21 s on 4 vCPUs (AMD EPYC).", "Together these used 59 vCPU-minutes."]}}